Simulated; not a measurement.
{"material": "amorphous SiO₂/largely crystalline HfO₂ with an oxide layer of 75% Mg and 25% B", "family": "dipole layers between amorphous silica and largely crystalline hafnia", "design": {"dopant": "Mg", "codopant": "B", "share": 25}, "added_cations_1e14_per_cm2": {"B": 1.81, "Mg": 5.44}, "method": "Learned potentials made this structure. NEP89 quenched the two films, and PET-MAD relaxed them, and then, with every mass set to 25 u, melted the middle of the stack at 5000 K, held it at 3200 K for 4.5 ps, cooled it to 1400 K in 9 ps and then to 100 K, and relaxed it. r²SCAN at 500 eV (PAW, Γ point, dipole correction) then relaxed it for up to 12 steps, towards 0.12 eV/Å. Atoms tagged 0 stayed where the potentials put them, and those tagged 2 moved as one body. The undoped stacks' and crystalline oxides' values were calculated beforehand in the DFT code, with the same PAW files. A threshold shift is the vacuum step of a blank, which is the same stack with a layer of HfO₂, less this stack's.", "check_against_measurements": "This method missed its check: for six elements, differences between mean shifts were 0.32 V off, where 0.25 was allowed and predicting no change gives 0.44. That supports a large change's direction, and not its size. The other quantities are unchecked.", "limits": "There is no silicon channel, gate metal or fixed charge, and the layer was put at the interface by hand. The potentials have no explicit long-range electrostatics. PET-MAD's energies favour large dipoles more than r²SCAN's do, so it probably exaggerates differences between layers. The slab's free faces can set its gap. The melt's height is fixed by an assumed volume for each oxide, which the added thickness mostly repeats.", "note": "This is one small glass. Its step scatters from glass to glass by 0.6 to 1.2 V, depending on the layer, so only the mean of many is a prediction. A state's shares are as the DFT code divides it among the atoms, and another division would give other shares.", "zero_of_the_shifts": "The blank only adds HfO₂ to HfO₂, which should shift nothing, yet its vacuum step lies 0.26 ± 0.05 V from that of the stack with no layer, for an unknown cause. So the zero of these shifts is unsure by about that much, and those from the blank were mostly more negative than the measured ones. This layer's mean shift is negative from the blank and positive from the stack with no layer, so the calculation doesn't show which way it moves a threshold.", "threshold_shift_of_all_cells_V": {"mean": -0.248, "standard_error": 0.075, "cells": 127, "mean_from_the_stack_with_no_layer": 0.017}, "r2SCAN": {"vacuum_step_hafnia_less_silica_eV": -1.659, "slab_gap_eV": 3.76, "highest_filled_state_shares": {"Si": 0.04, "O": 0.94, "Hf": 0.0, "Mg": 0.01, "B": 0.0}, "lowest_empty_state_shares": {"Si": 0.0, "O": 0.4, "Hf": 0.58, "Mg": 0.01, "B": 0.0}, "threshold_shift_V": 0.043, "largest_force_left_eV_per_angstrom": 0.077, "dopants": {"B": {"effective_coordination_number": 2.97, "oxygen_bond_angstrom": 1.377, "share_of_its_oxygens_on_Si": 0.33, "share_of_its_oxygens_on_Hf": 0.5}, "Mg": {"effective_coordination_number": 4.22, "oxygen_bond_angstrom": 2.01, "share_of_its_oxygens_on_Si": 0.45, "share_of_its_oxygens_on_Hf": 0.7}}, "Si_O_Si_bridges": 40, "oxygens_on_one_Si": 16, "O_O_bonds": 0}, "structure_from_the_learned_potentials": {"cell_angstrom": [10.5, 10.5, 28.0], "elements": "Si O Si O O O O O O Si O O O O Si Si O Si O Si O O O O Si O Si Si O O Si O O Si Si Si O O O Si O Si O O O Si Si Si Si O O O O O O O O O O O Si Si O O Si O O Si O O O O Hf O O O O O O O O O O O Hf Hf Hf O Hf O O O O O Hf Hf O O Hf O Hf O O O Hf O O O O Hf Hf O O Hf O O O O Hf Hf O O Hf Hf O O Hf O O Hf O O O Hf Hf O O O Hf O Hf O Hf O O O Mg B O O O Mg Mg O O O Mg O B Mg Mg", "tags": "11101010110010101110000110000110000010011010110111100110111000100001110011112122211211121222111221212222121122212221211121121112211112211221222211111111111111111", "positions_angstrom": [[4.637, 9.585, 11.214], [10.426, 1.082, 10.283], [10.473, 7.874, 12.999], [9.895, 1.526, 6.067], [8.68, 2.967, 10.597], [2.95, 8.216, 5.345], [3.982, 8.614, 12.356], [3.954, 6.67, 8.769], [9.865, 5.4, 10.46], [9.424, 1.735, 11.392], [7.539, 0.433, 5.298], [5.524, 9.154, 5.27], [0.259, 6.935, 14.323], [8.316, 4.594, 7.71], [5.922, 0.886, 13.139], [4.426, 3.384, 8.592], [3.081, 2.444, 12.452], [6.962, 5.291, 8.466], [2.063, 2.426, 10.177], [0.412, 2.685, 6.61], [1.203, 8.597, 7.256], [1.874, 0.763, 8.234], [1.94, 2.366, 6.193], [6.392, 6.841, 8.222], [10.211, 5.905, 15.442], [10.326, 4.081, 6.045], [7.068, 9.426, 5.74], [8.041, 10.284, 8.339], [0.317, 2.795, 8.238], [5.144, 8.69, 9.956], [0.672, 10.11, 14.736], [9.375, 7.399, 7.29], [2.1, 6.208, 6.839], [9.219, 7.242, 5.673], [4.06, 9.236, 5.999], [2.875, 1.327, 7.044], [9.925, 2.432, 12.79], [3.12, 4.274, 8.264], [8.546, 5.795, 5.348], [8.558, 4.567, 10.85], [5.96, 10.251, 11.931], [1.636, 7.568, 6.066], [8.885, 7.932, 12.678], [5.764, 4.244, 8.239], [7.286, 5.187, 10.059], [3.41, 1.999, 10.935], [8.265, 1.59, 6.175], [5.054, 7.822, 8.574], [0.412, 6.623, 10.341], [4.55, 2.916, 10.173], [7.73, 9.951, 9.829], [0.289, 7.352, 5.14], [3.415, 0.221, 6.0], [8.157, 4.844, 12.403], [0.809, 7.124, 11.82], [9.588, 9.929, 8.004], [0.327, 4.399, 15.173], [3.717, 0.392, 10.85], [8.661, 0.499, 12.153], [7.849, 1.303, 7.754], [10.303, 8.498, 8.053], [2.657, 5.803, 8.314], [1.608, 5.99, 9.5], [7.112, 9.356, 7.372], [8.732, 4.411, 6.166], [4.313, 8.902, 7.55], [8.168, 8.371, 5.138], [0.987, 1.712, 9.231], [0.619, 9.344, 13.281], [10.396, 7.951, 9.572], [4.19, 2.051, 7.69], [7.878, 3.098, 5.674], [4.415, 5.126, 15.014], [6.339, 2.31, 12.604], [1.652, 9.234, 15.652], [9.617, 10.175, 15.237], [0.882, 4.309, 22.861], [7.377, 3.745, 17.844], [4.384, 4.309, 22.861], [0.883, 9.558, 22.861], [9.635, 1.9, 20.852], [3.017, 6.04, 16.248], [4.08, 0.324, 19.162], [7.884, 9.557, 22.86], [6.107, 6.424, 18.488], [4.592, 1.29, 15.797], [7.136, 4.212, 15.896], [4.385, 9.558, 22.861], [2.541, 5.841, 18.204], [6.134, 9.875, 21.041], [6.132, 1.902, 20.852], [9.635, 9.874, 21.04], [4.228, 7.243, 14.314], [4.591, 3.034, 18.854], [1.275, 2.72, 15.983], [2.633, 8.407, 22.432], [4.38, 7.117, 22.799], [8.629, 5.645, 15.084], [9.635, 3.158, 22.434], [5.328, 3.254, 15.667], [4.384, 5.742, 21.331], [7.886, 4.308, 22.862], [7.886, 7.116, 22.802], [4.385, 1.868, 22.808], [9.712, 7.122, 18.685], [2.634, 4.627, 21.043], [6.15, 8.213, 18.07], [2.901, 3.464, 14.655], [9.635, 4.622, 21.039], [6.134, 3.157, 22.434], [9.635, 8.407, 22.432], [4.28, 5.807, 19.177], [0.884, 7.116, 22.805], [4.386, 0.496, 21.336], [2.628, 7.153, 20.847], [8.345, 2.863, 14.994], [0.885, 1.867, 22.807], [2.013, 3.807, 17.817], [8.757, 1.089, 14.146], [3.243, 8.201, 15.975], [2.636, 1.905, 20.853], [4.397, 9.746, 16.314], [9.778, 0.494, 18.422], [2.634, 3.159, 22.436], [1.157, 0.479, 19.202], [0.839, 6.056, 19.256], [2.899, 2.173, 18.76], [6.135, 4.625, 21.043], [6.135, 7.151, 20.849], [6.45, 2.311, 18.732], [8.019, 6.137, 19.105], [10.364, 1.828, 17.111], [6.043, 1.118, 17.218], [7.885, 0.492, 21.334], [0.884, 5.744, 21.331], [7.92, 0.829, 19.171], [6.945, 0.371, 14.31], [7.884, 1.866, 22.803], [0.886, 0.495, 21.334], [6.291, 5.159, 14.205], [7.886, 5.742, 21.332], [9.637, 7.15, 20.849], [6.134, 8.408, 22.431], [2.635, 9.879, 21.044], [4.495, 0.822, 13.907], [9.74, 9.029, 18.227], [7.751, 9.29, 11.605], [3.328, 3.436, 13.329], [2.724, 7.931, 17.933], [1.052, 1.194, 14.676], [2.867, 1.58, 16.797], [2.561, 9.479, 19.071], [6.082, 4.156, 12.506], [6.107, 7.623, 12.807], [5.789, 5.702, 16.646], [4.143, 4.497, 13.011], [7.586, 6.566, 13.485], [10.398, 6.436, 16.926], [4.827, 7.81, 13.139], [5.461, 9.916, 17.983], [9.378, 4.013, 13.749]]}, "structure_after_r2SCAN": {"cell_angstrom": [10.5, 10.5, 28.0], "elements": "Si O Si O O O O O O Si O O O O Si Si O Si O Si O O O O Si O Si Si O O Si O O Si Si Si O O O Si O Si O O O Si Si Si Si O O O O O O O O O O O Si Si O O Si O O Si O O O O Hf O O O O O O O O O O O Hf Hf Hf O Hf O O O O O Hf Hf O O Hf O Hf O O O Hf O O O O Hf Hf O O Hf O O O O Hf Hf O O Hf Hf O O Hf O O Hf O O O Hf Hf O O O Hf O Hf O Hf O O O Mg B O O O Mg Mg O O O Mg O B Mg Mg", "tags": "11101010110010101110000110000110000010011010110111100110111000100001110011112122211211121222111221212222121122212221211121121112211112211221222211111111111111111", "positions_angstrom": [[4.746, 9.708, 11.216], [10.483, 1.012, 10.27], [10.767, 7.995, 13.017], [9.895, 1.526, 6.067], [8.894, 2.995, 10.589], [2.95, 8.216, 5.345], [4.247, 8.714, 12.415], [3.954, 6.67, 8.769], [9.89, 5.526, 10.344], [9.54, 1.717, 11.387], [7.539, 0.433, 5.298], [5.524, 9.154, 5.27], [0.626, 7.057, 14.321], [8.316, 4.594, 7.71], [6.096, 1.093, 13.029], [4.426, 3.384, 8.592], [3.172, 2.716, 12.428], [6.97, 5.265, 8.511], [2.054, 2.437, 10.206], [0.412, 2.685, 6.61], [1.203, 8.597, 7.256], [1.874, 0.763, 8.234], [1.94, 2.366, 6.193], [6.409, 6.831, 8.326], [10.582, 5.99, 15.413], [10.326, 4.081, 6.045], [7.068, 9.426, 5.74], [8.041, 10.284, 8.339], [0.317, 2.795, 8.238], [5.129, 8.762, 9.95], [1.083, 10.283, 14.683], [9.375, 7.399, 7.29], [2.1, 6.208, 6.839], [9.219, 7.242, 5.673], [4.06, 9.236, 5.999], [2.875, 1.327, 7.044], [10.122, 2.385, 12.777], [3.12, 4.274, 8.264], [8.546, 5.795, 5.348], [8.708, 4.583, 10.824], [6.08, 10.414, 11.88], [1.636, 7.568, 6.066], [9.173, 8.07, 12.75], [5.764, 4.244, 8.239], [7.318, 5.077, 10.114], [3.421, 2.086, 10.966], [8.265, 1.59, 6.175], [5.049, 7.834, 8.598], [0.482, 6.703, 10.333], [4.565, 2.927, 10.154], [7.75, 9.941, 9.834], [0.289, 7.352, 5.14], [3.415, 0.221, 6.0], [8.46, 4.892, 12.395], [0.968, 7.174, 11.792], [9.588, 9.929, 8.004], [0.692, 4.481, 15.164], [3.744, 0.477, 10.95], [8.736, 0.523, 12.173], [7.849, 1.303, 7.754], [10.303, 8.498, 8.053], [2.657, 5.803, 8.314], [1.647, 6.008, 9.513], [7.112, 9.356, 7.372], [8.732, 4.411, 6.166], [4.313, 8.902, 7.55], [8.168, 8.371, 5.138], [1.005, 1.714, 9.227], [0.959, 9.46, 13.254], [10.45, 8.024, 9.585], [4.19, 2.051, 7.69], [7.878, 3.098, 5.674], [4.794, 5.276, 14.974], [6.608, 2.472, 12.475], [2.087, 9.398, 15.59], [10.02, 10.381, 15.185], [1.606, 4.588, 22.855], [7.825, 4.036, 17.81], [5.107, 4.588, 22.855], [1.607, 9.837, 22.856], [10.359, 2.178, 20.846], [3.466, 6.238, 16.242], [4.804, 0.505, 19.132], [8.607, 9.836, 22.855], [6.801, 6.527, 18.403], [5.194, 1.367, 15.728], [7.51, 4.353, 15.836], [5.108, 9.836, 22.856], [3.23, 6.011, 18.222], [6.858, 10.154, 21.036], [6.856, 2.18, 20.846], [10.358, 10.153, 21.035], [4.682, 7.392, 14.317], [5.236, 3.206, 18.86], [1.812, 2.85, 15.953], [3.356, 8.686, 22.426], [5.104, 7.396, 22.793], [9.005, 5.726, 15.019], [10.358, 3.437, 22.428], [5.705, 3.407, 15.622], [5.108, 6.021, 21.325], [8.61, 4.587, 22.856], [8.61, 7.395, 22.796], [5.109, 2.146, 22.803], [10.372, 7.325, 18.669], [3.357, 4.905, 21.037], [6.865, 8.327, 18.0], [3.234, 3.764, 14.604], [10.358, 4.901, 21.033], [6.858, 3.436, 22.429], [10.358, 8.685, 22.427], [4.987, 6.051, 19.178], [1.608, 7.395, 22.8], [5.109, 0.774, 21.33], [3.352, 7.432, 20.842], [8.679, 2.941, 14.983], [1.608, 2.146, 22.802], [2.658, 3.989, 17.838], [8.946, 1.162, 14.139], [3.69, 8.382, 15.951], [3.359, 2.184, 20.848], [4.941, 9.865, 16.284], [10.464, 0.692, 18.51], [3.358, 3.438, 22.43], [1.894, 0.734, 19.202], [1.53, 6.302, 19.223], [3.541, 2.351, 18.709], [6.859, 4.904, 21.038], [6.858, 7.429, 20.844], [7.07, 2.476, 18.688], [8.702, 6.341, 19.141], [10.954, 1.977, 17.143], [6.695, 1.281, 17.165], [8.609, 0.771, 21.328], [1.607, 6.023, 21.326], [8.598, 1.071, 19.183], [7.035, 0.624, 14.332], [8.608, 2.145, 22.798], [1.609, 0.774, 21.329], [6.641, 5.301, 14.14], [8.61, 6.02, 21.326], [10.361, 7.429, 20.844], [6.858, 8.686, 22.426], [3.359, 10.157, 21.039], [4.687, 1.12, 13.834], [10.462, 9.246, 18.256], [7.844, 9.279, 11.627], [3.603, 3.681, 13.265], [3.335, 8.126, 17.926], [1.561, 1.342, 14.664], [3.478, 1.769, 16.735], [3.276, 9.671, 19.094], [6.372, 4.328, 12.412], [6.469, 7.817, 12.718], [6.231, 5.874, 16.588], [4.482, 4.679, 12.926], [7.918, 6.676, 13.468], [10.744, 6.552, 16.888], [5.187, 7.959, 13.12], [6.126, 10.03, 17.904], [9.74, 4.053, 13.718]]}, "run_times": ["melt and quench of 2 cells with the learned potential PET-MAD, 64 runs (161 atoms): 2,740 to 5,607 s each on 4 vCPUs (AMD EPYC, Intel Xeon).", "r²SCAN relaxation, 128 runs (161 atoms): 110 to 922 s each on 16 vCPUs (AMD EPYC, Intel Xeon).", "HSE06 single point, 4 runs (161 atoms): 529 to 701 s each on 16 vCPUs (AMD EPYC, Intel Xeon)."]}